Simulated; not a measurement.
{"series": "Ir(hfac)(CO)2* + O* → Ir(hfac)(CO)* + CO2* (hfac is hexafluoroacetylacetonate, C5HO2F6) on Ir(211)", "what_changes": "the layer that covers the face", "about": "These values are gathered from the members' own records, and the series may have further members that aren't given here. A pair of members is compared in the methods that have both. The methods disagree on it if two put it in opposite orders, each by more than any stated margin, and it's otherwise too close to tell if one is within that margin. Signs are counted likewise. A percentage is null where the mean size is within the margin. Agreement between methods doesn't show that they're right.", "quantities": [{"quantity": "the top above the reactants, in eV", "methods_and_checks": ["Plane-wave PAW DFT. rev-vdW-DF2 made the structures and vibrations, from starts that learned potentials proposed, and r²SCAN+rVV10, optB88-vdW and RPBE are single points on those structures. optB88-vdW is close kin to rev-vdW-DF2, so their agreement shows little. RPBE has no dispersion, so it binds large fragments too weakly, to the slab and to each other. A star marks what is adsorbed. Energies are electronic, with no zero-point energy unless they say so. PET-MAD ran with D3 dispersion. A covered cell keeps its whole layer, and no barrier to getting through that is counted. Against 15 barriers of small molecules on Ru, Rh, Ir and NiAl, derived from measurements (three are those of functionals that match molecular beams, one of them RPBE), the mean absolute error was 0.41 eV (46% of the mean size) in rev-vdW-DF2, 0.50 (55%) in r²SCAN+rVV10, 0.35 (39%) in optB88-vdW and 0.16 (18%) in RPBE. On average rev-vdW-DF2 put the 7 from the gas 0.56 eV (77%) too low, the 5 splittings on the surface 0.29 eV (31%) too low and the 3 recombinations 0.28 eV (22%) too high. In rev-vdW-DF2, 29 differences between them of over 0.2 eV (0.87 on average) were 58% off, and 86% had the right sign. So rev-vdW-DF2 missed our pass mark (0.2 eV and 25%, with differences under 50% off and 85% right in sign). RPBE met it. Trends between faces are barely tested. No measured case had a halogen, a precursor or a large ligand, or was on Mo or a silicide. That check is of clean faces. Among spectators only two values were checked, water's binding among O on Ru and CO's barrier to burning among O on Rh (with 0.44 of a layer, against the measured 0.5), and the mean absolute error was 0.18 eV (20% of the mean size) in rev-vdW-DF2, 0.33 (37%) in r²SCAN+rVV10, 0.18 (21%) in optB88-vdW and 0.27 (30%) in RPBE. These are too few for a pass."], "members": [{"member": "none", "note": "On the lowest proposed path DFT couldn't converge this step's saddle, so the barrier is only an estimate, which may be too high or too low.", "rev-vdW-DF2": 1.86, "r²SCAN+rVV10": 1.93, "optB88-vdW": 1.85, "RPBE": 1.91}, {"member": "O*, 10 in the cell, or 5.5 a nm²", "note": "On the lowest proposed path DFT couldn't converge this step's saddle, so the barrier is only an estimate, which may be too high or too low. Its own record lists doubts. ", "rev-vdW-DF2": 1.09, "r²SCAN+rVV10": 1.19, "optB88-vdW": 1.03, "RPBE": 1.19}], "agreement": {"margin": 0.05, "all methods but RPBE": {"on_each_member's_sign": {"agree": 2, "disagree": 0}, "on_each_pair's_order": {"agree": 1, "disagree": 0}}, "all methods": {"on_each_member's_sign": {"agree": 2, "disagree": 0}, "on_each_pair's_order": {"agree": 1, "disagree": 0}}, "r²SCAN+rVV10 against rev-vdW-DF2": {"on_each_member's_sign": {"agree": 2, "disagree": 0}, "on_each_pair's_order": {"agree": 1, "disagree": 0}, "mean_difference": 0.085, "mean_absolute_difference_as_percent_of_the_mean_size": 5.8, "mean_absolute_difference_in_changes_between_members_as_percent_of_their_mean_size": 3.9}, "optB88-vdW against rev-vdW-DF2": {"on_each_member's_sign": {"agree": 2, "disagree": 0}, "on_each_pair's_order": {"agree": 1, "disagree": 0}, "mean_difference": -0.035, "mean_absolute_difference_as_percent_of_the_mean_size": 2.4, "mean_absolute_difference_in_changes_between_members_as_percent_of_their_mean_size": 6.5}, "RPBE against rev-vdW-DF2": {"on_each_member's_sign": {"agree": 2, "disagree": 0}, "on_each_pair's_order": {"agree": 1, "disagree": 0}, "mean_difference": 0.075, "mean_absolute_difference_as_percent_of_the_mean_size": 5.1, "mean_absolute_difference_in_changes_between_members_as_percent_of_their_mean_size": 6.5}}}]}